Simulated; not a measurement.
{"formula": "ZnCrP2O7", "space_group": "P-1", "property": "magnetic ground state among collinear orders", "method": {"name": "r²SCAN+U (U = 1 eV on Cr)", "program": "dft", "known_error": "On oxides and halides with a U in our tests, it told rightly whether a magnet has a net moment or is an antiferromagnet in 158 of 184, missed measured ordered moments by 0.3 μB on average, and gave an order to 10 of 11 that really have none. Its competing phases and elements may have used one too. Put on one zero, their energies agreed within 0.13 meV per atom in nine of ten, but about one magnetic run in fifty ended in another state."}, "notes": ["The moments are spins alone, and a site's is that within a sphere whose radius is about 0.4 of its atom's shortest bond.", "In our tests on oxides, the gap in r²SCAN with a U missed measured ones by 0.5 eV on average, and was about as often too wide as too narrow."], "caution": "Some of these results are doubtful; see the notes after them.", "values": {"magnetic_order": "ferromagnetic", "kind_of_order_is_decided_in_this_method": false, "net_moment_μB_per_formula_unit": 4.0, "magnetisation_T": 0.38, "site_moments_μB": {"Cr": 3.1}, "list_of_orders": [{"order": "spins opposed in none of the Cr–Cr pairs at 3.85 Å, all at 4.92 Å, all at 5.17 Å and all at 5.30 Å", "energy_meV_per_magnetic_atom": -0.6}, {"order": "spins opposed in none of the Cr–Cr pairs at 3.85 Å, all at 4.92 Å, all at 5.17 Å and none at 5.30 Å", "energy_meV_per_magnetic_atom": -0.5}, {"order": "spins opposed in none of the Cr–Cr pairs at 3.85 Å, none at 4.92 Å, none at 5.17 Å and all at 5.30 Å", "energy_meV_per_magnetic_atom": -0.4}, {"order": "spins opposed in none of the Cr–Cr pairs at 3.85 Å, none at 4.92 Å, all at 5.17 Å and all at 5.30 Å", "energy_meV_per_magnetic_atom": -0.3}, {"order": "parallel spins", "energy_meV_per_magnetic_atom": 0}, {"order": "spins opposed in all of the Cr–Cr pairs at 3.85 Å, all at 4.92 Å, all at 5.17 Å and all at 5.30 Å", "energy_meV_per_magnetic_atom": 0.1}]}, "structure": {"cell": {"a": 5.427, "b": 6.427, "c": 7.469, "alpha": 80.75, "beta": 87.35, "gamma": 71.97}, "sites": [["Zn", "2i", 0.1729, 0.3446, 0.3558], ["Cr", "2i", 0.2185, 0.8413, 0.824], ["P", "2i", 0.2787, 0.8002, 0.3826], ["P", "2i", 0.3146, 0.3144, 0.9078], ["O", "2i", 0.1068, 0.6512, 0.4296], ["O", "2i", 0.1177, 0.0426, 0.3236], ["O", "2i", 0.1429, 0.5457, 0.8278], ["O", "2i", 0.1967, 0.136, 0.8911], ["O", "2i", 0.4044, 0.3086, 0.1004], ["O", "2i", 0.4197, 0.7226, 0.2022], ["O", "2i", 0.4706, 0.7779, 0.5294]], "relaxed_in": "r²SCAN+U (U = 1 eV on Cr)", "starting_structure": "a calculated one from the Materials Project"}, "ground_state": {"method": "r²SCAN+U", "program": "dft", "energy_above_hull_meV_per_atom": 28}, "notes_on_the_results": {"notes": ["By their coarse meshes of k-points, the list's energies can be several meV off.", "The lowest orders that were compared lie within 1 meV per magnetic atom of each other, so in this method the crystal would order only below about 10 K, if at all, unless other pairs of spins couple more strongly.", "The magnetic order is undecided, since the lowest states are too close to rank with confidence. One of them has opposed spins and no net moment, and the values are for another.", "No state is clearly lower than this one, of those found from 16 collinear starts. The list's distances and energies, per Cr, are from rougher runs with fewer k-points, on the structure relaxed from parallel spins. With the full k-points, and relaxed only where that promised a gain, the best other state lies 0.6 meV per Cr lower. That is so slight that parallel spins are shown by convention. The gap depends on the order: in r²SCAN+U and on the same k-points, another state, with opposed spins and no net moment, has a gap that is 0.20 eV wider. In the rougher runs, an opposed order at −0.3 meV per Cr has a gap in r²SCAN+U that is 0.28 eV wider than parallel spins'. The list leaves out further states, from −0.2 up.", "The electrons with a U may settle in several states, and this is the lowest that a search found in this cell."]}}